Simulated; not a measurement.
{"material": "Ta(110) on GaN(10−10) (wurtzite structure)", "family": "metal films on ceramics with which they would react", "design": {"metal": "Ta(110)", "substrate": "GaN(10-10)"}, "interface": "Ta(110) on GaN(10−10) (wurtzite structure)", "metal_structure": "bcc", "model": "A clean film on a clean face, at 0 K. It is strained to a common cell with at least six of its atoms to a layer, and never to a smaller one or a multiple of that, even where the two lattices match, so it usually meets the face at many different sites. The work of adhesion is the work to part them, or twice the metal's surface energy if that is less. The contact angle follows from it by the Young–Dupré equation.", "method": "r²SCAN+rVV10 with PAW at 450 eV, in the DFT code. The learned potential PET-MAD searched for the face's reconstruction and the film's placing, and DFT relaxed the lowest that it found, with the ceramic's lower half held and the film's outer layers rigid. There is no dipole correction. Each material's crystal and surface energy, and an insulator's band edges, were calculated once beforehand, and aren't among this design's timed runs.", "check_against_measurements": {"summary": "This method failed its check. On 45 pairs that would react, changes in the work of adhesion were 1.3 J/m² from those of liquid drops, mostly read at second hand, where 0.45 was allowed and predicting none gives 0.94. Under half of the large changes had the right sign. The drops' works were divided by 0.78, for temperature. A real drop lies on the products of its reaction, while this film lies on the unreacted crystal. The angle was not scored, and the height and any barrier are unchecked.", "properties": {}}, "work_of_adhesion_J_per_m2": 3.4, "work_to_part_J_per_m2": 3.4, "work_to_part_before_sides_relax_J_per_m2": 4.62, "work_to_part_by_PET_MAD_J_per_m2": 2.92, "contact_angle_degrees": 79, "metal_surface_energy_J_per_m2": 2.86, "ceramic_surface_energy_mean_of_both_faces_J_per_m2": 2.07, "first_layer_above_highest_ceramic_atom_angstrom": 2.05, "first_layer_to_nearest_ceramic_atom": {"Ta–Ga": {"least_angstrom": 2.63, "mean_angstrom": 2.83}, "Ta–N": {"least_angstrom": 2.03, "mean_angstrom": 2.71}}, "in_the_top_angstrom_of_a_cell_of_the_bare_face": "2 N and 2 Ga", "area_angstrom2": 65.7, "film_principal_strains": [0.0103, -0.0587], "angle_as_laid_between_film_shortest_in_plane_bond_and_face_shortest_repeat_degrees": 11.5, "k_mesh": [5, 2, 1], "electron_barrier_with_HSE06_edges_eV": 1.11, "ceramic_HSE06_gap_on_its_mesh_eV": 3.25, "barrier_range_over_the_middle_atoms_eV": 0.53, "barrier_definition": "The bulk's HSE06 conduction edge, lined up on the electrostatic potential at the slab's middle atoms, less the slab's r²SCAN+rVV10 Fermi level. The range is the span of those atoms' line-ups. That span is between single sites of a thin, relaxed slab, and isn't the mean's error. In 173 test designs the innermost atoms alone moved the mean by at most about 0.25 eV.", "bulk_HSE06_and_r2SCAN_edges_seconds_on_16_CPUs": 12, "structure_relaxed_by_PET_MAD": {"cell_angstrom": [[0.0, 5.173, 0.0], [-12.705, 0.0, 0.0], [0.0, 0.0, 26.839]], "elements": ["Ga", "Ga", "Ga", "Ga", "N", "N", "N", "N", "Ga", "Ga", "Ga", "Ga", "N", "N", "N", "N", "Ga", "Ga", "Ga", "Ga", "N", "N", "N", "N", "Ga", "Ga", "Ga", "Ga", "N", "N", "N", "N", "Ga", "Ga", "Ga", "Ga", "N", "N", "N", "N", "Ga", "Ga", "Ga", "Ga", "N", "N", "N", "N", "Ta", "Ta", "Ta", "Ta", "Ta", "Ta", "Ta", "Ta", "Ta", "Ta", "Ta", "Ta", "Ta", "Ta", "Ta", "Ta", "Ta", "Ta", "Ta", "Ta", "Ta", "Ta", "Ta", "Ta", "Ta", "Ta", "Ta", "Ta", "Ta", "Ta", "Ta", "Ta", "Ta", "Ta", "Ta", "Ta"], "positions_angstrom": [[-9.53, 0.158, 5.717], [-6.354, 0.158, 5.717], [-3.177, 0.158, 5.717], [-0.001, 0.158, 5.717], [-9.53, 1.953, 5.5], [-6.354, 1.953, 5.5], [-3.178, 1.953, 5.5], [-0.002, 1.953, 5.5], [-7.942, 2.57, 6.298], [-4.766, 2.57, 6.298], [-1.59, 2.57, 6.298], [-11.118, 2.57, 6.298], [-7.942, 4.512, 6.34], [-4.765, 4.512, 6.34], [-1.589, 4.512, 6.34], [-11.118, 4.512, 6.34], [-7.941, 0.008, 8.232], [-4.764, 0.008, 8.232], [-1.588, 0.008, 8.232], [-11.117, 0.008, 8.232], [-7.941, 1.957, 8.232], [-4.764, 1.957, 8.232], [-1.588, 1.957, 8.232], [-11.117, 1.957, 8.232], [-9.53, 2.584, 9.115], [-6.351, 2.568, 9.126], [-3.176, 2.573, 9.114], [-0.002, 2.594, 9.099], [-9.519, 4.54, 9.156], [-6.358, 4.527, 9.17], [-3.18, 4.524, 9.124], [0.002, 4.541, 9.113], [-9.513, 5.182, 11.003], [-6.366, 5.13, 11.047], [-3.185, 5.153, 10.965], [-0.009, 5.215, 10.931], [-9.559, 1.969, 10.968], [-6.372, 1.909, 10.972], [-3.177, 1.912, 10.954], [-0.019, 1.975, 10.937], [-7.985, 2.509, 11.932], [-4.766, 2.45, 11.926], [-1.597, 2.523, 11.925], [-11.175, 2.568, 11.935], [-7.937, 4.568, 12.108], [-4.741, 4.463, 11.929], [-1.578, 4.53, 11.822], [-11.136, 4.609, 11.868], [-15.654, 6.991, 14.323], [-14.207, 4.616, 13.85], [-12.778, 7.351, 14.335], [-18.46, 6.475, 14.364], [-17.086, 4.224, 13.951], [-21.182, 5.69, 14.064], [-19.862, 8.707, 14.24], [-24.005, 5.02, 13.866], [-22.642, 7.916, 14.422], [-14.865, 8.366, 16.558], [-13.532, 6.024, 16.577], [-12.048, 3.716, 16.559], [-17.692, 7.82, 16.593], [-16.329, 5.511, 16.587], [-20.545, 7.196, 16.591], [-19.131, 4.918, 16.602], [-23.411, 6.569, 16.599], [-21.929, 4.317, 16.578], [-15.605, 6.91, 19.008], [-14.193, 4.611, 19.008], [-12.781, 7.485, 19.008], [-18.428, 6.336, 19.008], [-17.016, 4.037, 19.008], [-21.251, 5.761, 19.008], [-19.84, 8.635, 19.008], [-24.075, 5.186, 19.008], [-22.663, 8.06, 19.008], [-14.899, 8.347, 21.339], [-13.487, 6.048, 21.339], [-12.076, 3.749, 21.339], [-17.722, 7.772, 21.339], [-16.311, 5.474, 21.339], [-20.546, 7.198, 21.339], [-19.134, 4.899, 21.339], [-23.369, 6.623, 21.339], [-21.957, 4.324, 21.339]]}, "structure_relaxed_by_DFT": {"cell_angstrom": [[0.0, 5.173, 0.0], [-12.705, 0.0, 0.0], [0.0, 0.0, 26.839]], "elements": ["Ga", "Ga", "Ga", "Ga", "N", "N", "N", "N", "Ga", "Ga", "Ga", "Ga", "N", "N", "N", "N", "Ga", "Ga", "Ga", "Ga", "N", "N", "N", "N", "Ga", "Ga", "Ga", "Ga", "N", "N", "N", "N", "Ga", "Ga", "Ga", "Ga", "N", "N", "N", "N", "Ga", "Ga", "Ga", "Ga", "N", "N", "N", "N", "Ta", "Ta", "Ta", "Ta", "Ta", "Ta", "Ta", "Ta", "Ta", "Ta", "Ta", "Ta", "Ta", "Ta", "Ta", "Ta", "Ta", "Ta", "Ta", "Ta", "Ta", "Ta", "Ta", "Ta", "Ta", "Ta", "Ta", "Ta", "Ta", "Ta", "Ta", "Ta", "Ta", "Ta", "Ta", "Ta"], "positions_angstrom": [[-9.53, 0.158, 5.717], [-6.354, 0.158, 5.717], [-3.177, 0.158, 5.717], [-0.001, 0.158, 5.717], [-9.53, 1.953, 5.5], [-6.354, 1.953, 5.5], [-3.178, 1.953, 5.5], [-0.002, 1.953, 5.5], [-7.942, 2.57, 6.298], [-4.766, 2.57, 6.298], [-1.59, 2.57, 6.298], [-11.118, 2.57, 6.298], [-7.942, 4.512, 6.34], [-4.765, 4.512, 6.34], [-1.589, 4.512, 6.34], [-11.118, 4.512, 6.34], [-7.941, 0.008, 8.232], [-4.764, 0.008, 8.232], [-1.588, 0.008, 8.232], [-11.117, 0.008, 8.232], [-7.941, 1.957, 8.232], [-4.764, 1.957, 8.232], [-1.588, 1.957, 8.232], [-11.117, 1.957, 8.232], [-9.531, 2.58, 9.117], [-6.35, 2.563, 9.127], [-3.175, 2.57, 9.12], [-0.003, 2.591, 9.107], [-9.519, 4.536, 9.143], [-6.358, 4.52, 9.148], [-3.179, 4.52, 9.112], [0.002, 4.539, 9.102], [-9.505, 5.167, 11.005], [-6.36, 5.122, 11.028], [-3.184, 5.146, 10.967], [-0.006, 5.208, 10.935], [-9.562, 1.955, 10.947], [-6.366, 1.902, 10.953], [-3.174, 1.904, 10.94], [-0.022, 1.969, 10.928], [-7.986, 2.474, 11.926], [-4.761, 2.438, 11.936], [-1.601, 2.506, 11.945], [-11.182, 2.55, 11.948], [-7.924, 4.562, 12.085], [-4.744, 4.457, 11.914], [-1.576, 4.52, 11.819], [-11.127, 4.592, 11.855], [-15.666, 6.982, 14.303], [-14.204, 4.635, 13.848], [-12.764, 7.389, 14.323], [-18.456, 6.448, 14.294], [-17.066, 4.227, 13.953], [-21.19, 5.712, 14.067], [-19.872, 8.691, 14.196], [-24.018, 5.02, 13.861], [-22.627, 7.959, 14.372], [-14.884, 8.365, 16.553], [-13.508, 6.051, 16.564], [-12.059, 3.724, 16.55], [-17.724, 7.819, 16.573], [-16.317, 5.525, 16.568], [-20.539, 7.203, 16.584], [-19.132, 4.93, 16.589], [-23.375, 6.6, 16.58], [-21.942, 4.316, 16.58], [-15.599, 6.92, 18.941], [-14.187, 4.622, 18.941], [-12.776, 7.495, 18.941], [-18.422, 6.346, 18.941], [-17.011, 4.047, 18.941], [-21.246, 5.771, 18.941], [-19.834, 8.645, 18.941], [-24.069, 5.196, 18.941], [-22.657, 8.07, 18.941], [-14.893, 8.357, 21.272], [-13.482, 6.058, 21.272], [-12.07, 3.759, 21.272], [-17.716, 7.782, 21.272], [-16.305, 5.484, 21.272], [-20.54, 7.208, 21.272], [-19.128, 4.909, 21.272], [-23.363, 6.633, 21.272], [-21.951, 4.334, 21.272]]}, "notes_on_the_results": {"warnings": ["The ceramic's highest atom, from which the height is taken, is one N that stands 0.25 Å higher than the top of the bare face. It needn't have risen alone.", "By PET-MAD's energies of known phases, these two would react, by 0.49 eV an atom. This is their contact before any new phase has grown."]}, "run_times": ["search of a film's placings with PET-MAD (84 atoms): 35 s on 16 vCPUs (Intel Xeon).", "r²SCAN+rVV10 relaxation of a slab, 5 runs (36 to 84 atoms): 35 to 195 s each on 16 vCPUs (AMD EPYC).", "r²SCAN+rVV10 levels of a slab (84 atoms): 46 s on 16 vCPUs (AMD EPYC)."]}